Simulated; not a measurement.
{"formula": "Ti", "space_group": "P6_3/mmc", "property": "Raman spectrum", "method": {"name": "harmonic modes at Γ, from force constants by perturbation theory in r²SCAN", "program": "The DFT code, with our own scripts for the modes and their symmetries", "known_error": "In our tests on 8 metals, half of 23 measured Raman lines were met within 2.1%, but three were 13 to 15% off."}, "notes": ["The lines' areas aren't calculated.", "The k-points can move a metal's low modes far: in our tests a denser mesh raised one by half in one metal, and made a large imaginary one real in another.", "The remaining notes are on the crystal's structure and ground state.", "A real form can lie above another if it is made at high pressure or temperature. DFT can also misrank two forms, as r²SCAN puts rutile above anatase, and hcp Co above bcc."], "caution": "Some of these results are doubtful; see the notes after them.", "structure": {"cell": {"a": 2.936, "c": 4.638}, "sites": [["Ti", "2c", "1/3", "2/3", 0.25]], "relaxed_in": "r²SCAN", "starting_structure": "a measured one from the Crystallography Open Database"}, "values": {"lines_allowed_by_symmetry": 1, "strongest_line_cm-1": 147, "strongest_line_percent_of_area": null, "strongest_line_efficiency_1e-9_per_cm_per_sr": null, "total_efficiency_1e-9_per_cm_per_sr": null, "lines": [{"frequency_cm-1": 147, "symmetry": "E2g"}], "optical_modes_by_where_symmetry_allows_them": {"Raman": "E2g", "neither Raman nor infrared": "B1g"}}, "ground_state": {"method": "r²SCAN", "program": "dft", "energy_above_hull_meV_per_atom": 22, "magnetic_order": "none"}, "notes_on_the_results": {"notes": ["In r²SCAN the crystal has no gap, so any laser would be in resonance.", "A separate calculation of its harmonic spectrum, by frozen waves, found no imaginary mode at its own wavevectors.", "The remaining notes are on the crystal's structure and ground state.", "The crystal lies 22 meV per atom above another structure of this formula, one from the Materials Project in space group P6/mmm."]}, "run_times": {"this_property": ["r²SCAN DFPT Γ-point phonons with their ground state (2 atoms, 6,776 k-points): 30 s on 16 vCPUs (AMD EPYC)."]}}